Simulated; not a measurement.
{"guest": "Ta", "face": "CsCl-type RuSi(110)", "about": "Ta in place of Si, from the face inwards. That bears on whether it gathers at the face of a growing film of RuSi, or is buried in it. The face was cut from the crystal with a = 2.93 Å, with Ru and Si outermost.", "method": "Plane-wave PAW DFT in VASP 6.6.1, with its usual datasets at 450 eV. rev-vdW-DF2 made the structures, from the proposals of the learned potential PET-MAD. RPBE, BEEF-vdW and r²SCAN+rVV10 are single points on those, with all lengths scaled to each one's own lattice. The face is an ideal one, in a small cell with no other defect, and energies are electronic unless they say otherwise. The slab is Ru36Si36, 10.4 Å thick with its lowest 24 atoms held, in a cell of 0.73 nm² by 23.9 Å. Its k-mesh is 3×3 for structures and 4×4 shifted for energies, which are extrapolated from a Gaussian smearing of 0.2 eV, and have a dipole correction. The slab's runs have no spin, and each state was tested for a magnet from one start in rev-vdW-DF2. Against rev-vdW-DF2's, lengths are +0.6% in RPBE, +0.3% in BEEF-vdW, -0.6% in r²SCAN+rVV10. The guest is counted from solid Ta, and the atom that it replaces from solid Si, which needn't be in equilibrium with this compound.", "search": "One Si atom was replaced in each of 3 of its planes. At each site, PET-MAD relaxed 32 starts up to 1.5 Å off the site, and DFT the lowest one or two that stayed within 2.4 Å of it and left the other atoms on theirs. Any structure in which whole planes of the film had slid was set aside, even if lower, since these values are for the unfaulted film. The guest may be lower between the atoms, on top of the face, or where a neighbour has filled the site, none of which is sought here, and nor is any barrier.", "known_errors": ["Our check against measurements, mostly quoted ones, had only lone atoms in pure metals, with no halogen and only two on a lattice site. It added the interstitials' zero-point energies. For the deepest H's energy against the enthalpy of solution in the bulk, in 14 cases (H), rev-vdW-DF2 was off by a mean 0.11 eV (24% of their mean size), and by 21% in the changes between them, which met our mark. The first figure is 42% in RPBE, 52% in BEEF-vdW and 23% in r²SCAN+rVV10. For the face's state against the deepest, beside the enthalpy of segregation, in 15 cases (C, S, Si and H), rev-vdW-DF2 was off by a mean 0.29 eV (23% of their mean size), and by 56% in the changes between them, which missed our mark. The first figure is 25% in RPBE, 25% in BEEF-vdW and 30% in r²SCAN+rVV10. Those on a lattice site were off by 0.70 eV (50%) and 0.75 eV (79%), against measurements that we had marked beforehand as weak.", "In random samples, the differences between a case's states and tops moved by a mean 0.01 eV (1% of their mean size) and at most 0.10 eV, in 174 cases, with two more k-points each way in rev-vdW-DF2. Lone atoms' formation energies then moved by a mean 0.01 eV (1% of their mean size) and at most 0.14 eV, in 171 cases. The Bader charges' grid wasn't tested.", "Our DFT code, a second code with its own datasets, differed on the energies between states and tops by a mean 0.02 eV (1% of their mean size) and at most 0.14 eV, in 122 cases, and in r²SCAN+rVV10 by a mean 0.02 eV (1% of their mean size) and at most 0.15 eV, in 122 cases. It didn't repeat the formation energies.", "On lattice sites, a larger slab moved those differences in rev-vdW-DF2 by a mean 0.11 eV (13% of their mean size) and at most 0.53 eV, in 18 cases, and the formation energies by a mean 0.09 eV (5% of their mean size) and at most 0.59 eV, in 20 cases.", "Between the atoms, a larger slab moved those differences in rev-vdW-DF2 by a mean 0.08 eV (4% of their mean size) and at most 0.37 eV, in 9 cases, and the formation energies by a mean 0.05 eV (4% of their mean size) and at most 0.20 eV, in 9 cases.", "With three times the starts, on the same potential, 1 of 119 states and 1 of 15 tops were new or over 0.05 eV lower."], "sites": [{"site_under_the_outermost_atoms_Å": 0.0, "the_guest_lies": "in the site", "formation_energy_eV": {"rev-vdW-DF2": 0.52, "RPBE": 0.52, "BEEF-vdW": 0.56, "r²SCAN+rVV10": 0.51, "range": "0.05 eV, 9% of their mean size", "signs": "agree"}, "energy_over_that_at_4.2_Å_eV": {"rev-vdW-DF2": 0.12, "RPBE": 0.06, "BEEF-vdW": 0.1, "r²SCAN+rVV10": 0.08, "range": "0.06 eV, of values near zero", "signs": "agree"}, "in_rev-vdW-DF2": {"move_off_the_site_Å": 0.06, "height_over_the_clean_face's_outermost_atoms_Å": 0.06, "nearest_neighbours_Å": {"Ru": [2.64, 2.64, 2.65, 2.65, 2.67, 2.67], "Si": [2.86, 2.86, 2.99, 2.99]}, "bader_charge_e": 1.18, "largest_move_of_a_film_atom_Å": 0.14, "it_and_its_neighbours_Å": "Ta 0.00 0.00 0.06; Ru -1.49 -2.16 -0.17; Ru 1.49 2.16 -0.17; Ru 2.55 -0.68 -0.16; Ru -2.55 0.68 -0.16; Ru -0.51 1.37 -2.17; Ru 0.51 -1.38 -2.17; Si -0.98 2.69 0.11; Si 0.98 -2.69 0.11; Si -1.97 -0.70 -2.07; Si 1.97 0.70 -2.07"}}, {"site_under_the_outermost_atoms_Å": 2.1, "the_guest_lies": "in the site", "formation_energy_eV": {"rev-vdW-DF2": 0.08, "RPBE": 0.11, "BEEF-vdW": 0.12, "r²SCAN+rVV10": 0.07, "range": "0.05 eV, of values near zero", "signs": "agree"}, "energy_over_that_at_4.2_Å_eV": {"rev-vdW-DF2": -0.32, "RPBE": -0.34, "BEEF-vdW": -0.34, "r²SCAN+rVV10": -0.36, "range": "0.04 eV, 12% of their mean size", "signs": "agree"}, "in_rev-vdW-DF2": {"move_off_the_site_Å": 0.06, "height_over_the_clean_face's_outermost_atoms_Å": -2.05, "nearest_neighbours_Å": {"Ru": [2.52, 2.52, 2.6, 2.6, 2.61, 2.61, 2.68, 2.68], "Si": [2.92, 2.92, 2.93, 2.93, 2.97, 2.97]}, "bader_charge_e": 1.36, "largest_move_of_a_film_atom_Å": 0.14, "it_and_its_neighbours_Å": "Ta 0.00 0.00 -2.05; Ru 0.52 -1.44 -0.05; Ru -0.52 1.44 -0.05; Ru 1.49 2.12 -2.19; Ru -1.49 -2.13 -2.19; Ru 2.51 -0.70 -2.18; Ru -2.51 0.70 -2.18; Ru -0.50 1.41 -4.27; Ru 0.50 -1.41 -4.27; Si -1.93 -0.68 0.03; Si 1.93 0.68 0.03; Si -0.98 2.76 -2.08; Si 0.98 -2.76 -2.08; Si 1.94 0.68 -4.19; Si -1.94 -0.68 -4.19"}}, {"site_under_the_outermost_atoms_Å": 4.2, "the_guest_lies": "in the site", "formation_energy_eV": {"rev-vdW-DF2": 0.4, "RPBE": 0.45, "BEEF-vdW": 0.47, "r²SCAN+rVV10": 0.43, "range": "0.07 eV, 16% of their mean size", "signs": "agree"}, "in_rev-vdW-DF2": {"move_off_the_site_Å": 0.05, "height_over_the_clean_face's_outermost_atoms_Å": -4.16, "nearest_neighbours_Å": {"Ru": [2.56, 2.56, 2.6, 2.6, 2.6, 2.6, 2.64, 2.64], "Si": [2.93, 2.93, 2.95, 2.95, 2.96, 2.96]}, "bader_charge_e": 1.34, "largest_move_of_a_film_atom_Å": 0.12, "it_and_its_neighbours_Å": "Ta 0.00 0.00 -4.16; Ru 0.51 -1.43 -2.11; Ru -0.51 1.43 -2.11; Ru -1.50 -2.12 -4.22; Ru 1.50 2.12 -4.22; Ru 2.50 -0.71 -4.22; Ru -2.50 0.71 -4.22; Ru -0.50 1.41 -6.33; Ru 0.50 -1.41 -6.33; Si -0.98 2.76 -4.19; Si 0.98 -2.76 -4.19; Si 1.95 0.69 -2.05; Si -1.95 -0.69 -2.05; Si -1.95 -0.69 -6.28; Si 1.95 0.69 -6.28"}}], "run_times": ["rev-vdW-DF2 single points on a crystal at several volumes in VASP, 3 runs (1 to 2 atoms): 370 to 398 s each on 16 vCPUs (AMD EPYC).", "RPBE single points on a crystal at several volumes in VASP, 3 runs (1 to 2 atoms): 23 to 31 s each on 16 vCPUs (AMD EPYC).", "BEEF-vdW single points on a crystal at several volumes in VASP, 3 runs (1 to 2 atoms): 386 to 431 s each on 16 vCPUs (AMD EPYC).", "r²SCAN+rVV10 single points on a crystal at several volumes in VASP, 3 runs (1 to 2 atoms): 89 to 367 s each on 16 vCPUs (AMD EPYC).", "a search with the learned potential PET-MAD, 4 runs (72 atoms): 60 to 75 s each on 16 vCPUs (AMD EPYC).", "rev-vdW-DF2 relaxation of a slab in VASP, with the learned potential PET-MAD choosing the steps, 5 runs (72 atoms): 764 to 1,251 s each on 16 vCPUs (AMD EPYC, Intel Xeon).", "rev-vdW-DF2 single point on a slab in VASP, with Bader's charges by critic2, 4 runs (72 atoms): 449 to 892 s each on 16 vCPUs (AMD EPYC, Intel Xeon).", "RPBE, BEEF-vdW and r²SCAN+rVV10 single points on a slab in VASP, 4 runs (72 atoms): 2,279 to 3,100 s each on 16 vCPUs (AMD EPYC, Intel Xeon).", "rev-vdW-DF2 test for spin in VASP, 4 runs (72 atoms): 1,501 to 4,299 s each on 16 vCPUs (AMD EPYC, Intel Xeon)."]}